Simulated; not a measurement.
{"formula": "K4Ru(NO2)6", "space_group": "R-3", "property": "relaxed structure and formation energy", "method": {"name": "r²SCAN", "program": "dft", "known_error": "On oxides and halides in our tests, it missed measured formation enthalpies by 0.07 eV per atom and volumes by 1% on average. Its competing phases and elements may have used one too. Put on one zero, their energies agreed within 0.13 meV per atom in nine of ten, but about one magnetic run in fifty ended in another state."}, "notes": ["A learned potential took the relaxation's first steps, and DFT finished it. No distortion of lower symmetry was looked for, except any that an order of spins or orbitals brings, so the crystal may be unstable against one.", "The hull is built from a list of measured and predicted phases of these elements, in the same method. Most of those were relaxed by a learned potential and then loosely by DFT, which in a few left the potential's cell as it was.", "In our tests the cohesive energies of 22 transition metals missed by 0.4 eV per atom on average, and a compound carries its elements' errors in proportion.", "A label such as K1 counts that element's sites, in the structure's order.", "The formation energy is relative to bcc K, hcp Ru, N₂ molecules and O₂ molecules.", "Our list of phases has no other structure of this formula, so none was compared.", "The gap in r²SCAN is typically 20 to 30% too narrow, by our tests."], "structure": {"cell": {"a": 7.41, "c": 22.289}, "sites": [["K", "6c", 0, 0, 0.1908], ["K", "6c", 0, 0, 0.38], ["Ru", "3a", 0, 0, 0], ["N", "18f", 0.0764, 0.5436, 0.6123], ["O", "18f", 0.0272, 0.7623, 0.7139], ["O", "18f", 0.0218, 0.7501, 0.9028]], "relaxed_in": "r²SCAN", "before_relaxation": {"source": "a measured one from the Crystallography Open Database", "space_group": "R-3", "cell": {"a": 7.567, "c": 22.206}, "sites": [["K", "6c", 0, 0, 0.1929], ["K", "6c", 0, 0, 0.3806], ["Ru", "3a", 0, 0, 0], ["N", "18f", 0.0797, 0.5385, 0.6123], ["O", "18f", 0.0281, 0.7578, 0.7128], ["O", "18f", 0.0327, 0.763, 0.9017]]}}, "values": {"formation_energy_eV_per_atom": -0.906, "energy_above_hull_meV_per_atom": 97, "cohesive_energy_eV_per_atom": 4.06, "band_gap_eV": 2.77, "gap_is_direct": true, "least_direct_gap_eV": 2.77, "density_g_per_cm3": 2.51, "volume_Å3_per_atom": 15.36, "magnetic_order": "none", "dimensions_of_bonding": 3, "is_polar": false, "nearest_neighbours_Å": {"N–O": 1.25, "Ru–N": 2.05, "K–O": 2.81}, "neighbours": {"K1": "9 O (3 at 2.83, 3 at 2.85 and 3 at 2.86 Å)", "K2": "9 O (3 at 2.81, 3 at 2.96 and 3 at 3.10 Å)", "Ru": "6 N at 2.05 Å [RuN₆ octahedron]", "N": "2 O at 1.25 Å (118° apart) and 1 Ru at 2.05 Å", "O1": "1 N at 1.25 Å and 3 K (1 at 2.81, 1 at 2.83 and 1 at 2.96 Å)", "O2": "1 N at 1.25 Å and 3 K (1 at 2.85, 1 at 2.86 and 1 at 3.10 Å)"}, "shortest_distances_of_other_pairs_Å": {"K–N": 3.28}, "lowest_mixture_of_other_formulas": [{"formula": "KNO3", "space_group": "Pnma", "share_of_atoms": 0.652, "formation_energy_eV_per_atom": -1.059, "structure_is_from": "the Materials Project"}, {"formula": "KRuO3", "space_group": "P6_3/mmc", "share_of_atoms": 0.217, "formation_energy_eV_per_atom": -1.431, "structure_is_from": "our own calculations"}, {"formula": "N2", "space_group": "Pa-3", "share_of_atoms": 0.13, "formation_energy_eV_per_atom": -0.016, "structure_is_from": "the Materials Project"}], "energy_above_that_mixture_meV_per_atom": 97}, "measured": ["Measured at an unlisted temperature: a = 7.567 Å and c = 22.206 Å (Zhurnal Strukturnoi Khimii 35, 171, 1994; COD 1534780). The relaxed volume is 3.8% smaller. In the measured cell, the relaxed fractional coordinates put every atom within 0.10 Å of its measured place.", "Measured: volume 15.96 Å³/atom (diffraction)."], "notes_on_the_results": {"notes": ["The relaxed crystal is itself among the listed phases, one from the Materials Project, and the Materials Project or the COD lists a sample in its space group.", "No moments survive from a start with parallel spins.", "The band gap is direct, at the zone-boundary point k = (0, 0.5, 1). The valence bands are as high at the zone-boundary point k = (0, 0, 1.5), to within 0.01 eV. Here k is in the reciprocal axes of the conventional cell."]}, "run_times": {"relaxation_and_ground_state": ["The learned potential PET-MAD, first guess at the structure, which DFT may not use (23 atoms): 13 s on 4 vCPUs (AMD EPYC).", "r²SCAN single point (23 atoms, 25 k-points, spin-polarised): 18 s on 4 vCPUs (AMD EPYC).", "r²SCAN single point (23 atoms, 100 k-points): 9 s on 16 vCPUs (AMD EPYC).", "r²SCAN relaxation (23 atoms, 25 k-points, 7 steps): 9 s on 16 vCPUs (AMD EPYC).", "r²SCAN single point with band energies, 2 runs (23 atoms, 25 k-points): 8 s (bands at 38 k-points) and 9 s (bands at 52 k-points) on 16 vCPUs (AMD EPYC).", "r²SCAN single point with band energies (23 atoms, 25 k-points, bands at 15 k-points): 9 s on 4 vCPUs (AMD EPYC).", "Together these used 12 vCPU-minutes."]}}